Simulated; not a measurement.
{"formula": "Ca3InP3", "space_group": "Pnma", "property": "point defect", "of": {"defect": "P on In's site"}, "method": {"name": "HSE06 supercell at one k-point, with the atoms held where r²SCAN left them after a search in PBEsol, and corrected for its size", "program": "VASP 6.6.1, with our DFT code for the band gap and the permittivities, and pydefect 0.10.1 for the correction"}, "notes": ["Charges from +2 to −2 were calculated, in a supercell of 84 atoms whose images lie 12.1 Å apart. There, at one mean-value k-point, away from Γ, VASP relaxed 20 defect structures with PBEsol, and then, with r²SCAN, the best at each charge that the defect held. A relaxation stops, often at its first step in the second functional, once it is predicted to gain under 4 meV more in the first or 8 meV in the second, and that gain is counted. One that runs out of steps may have up to 50 meV left. The size correction (after Kumagai and Oba) uses a static permittivity of 16 to 22 by axis.", "Only the nearest neighbours are listed, so longer bonds may be left out.", "The remaining notes are on the crystal's structure and ground state.", "The gap in r²SCAN is typically 20 to 30% too narrow, by our tests."], "caution": "Some of these results are doubtful; see the notes after them.", "values": {"host_band_gap_eV": 1.68, "stable_charges": [2, 0, -1, -2], "further_charges_may_be_stable": true, "transition_levels": [{"charges": "+2/0", "above_valence_band_eV": 0.71, "below_conduction_band_eV": 0.97}, {"charges": "0/-1", "above_valence_band_eV": 1.24, "below_conduction_band_eV": 0.43}, {"charges": "-1/-2", "above_valence_band_eV": 1.25, "below_conduction_band_eV": 0.43}]}, "structure": {"cell": {"a": 12.064, "b": 4.145, "c": 13.512}, "sites": [["Ca", "4c", 0.0665, 0.25, 0.1016], ["Ca", "4c", 0.2698, 0.25, 0.2896], ["Ca", "4c", 0.3471, 0.25, 0.0053], ["In", "4c", 0.0508, 0.25, 0.7], ["P", "4c", 0.0511, 0.25, 0.367], ["P", "4c", 0.1028, 0.25, 0.8865], ["P", "4c", 0.2526, 0.25, 0.6287]], "relaxed_in": "r²SCAN", "starting_structure": "a calculated one from the Materials Project"}, "ground_state": {"method": "r²SCAN", "program": "our DFT code", "energy_above_hull_meV_per_atom": 0, "magnetic_order": "none"}, "notes_on_the_results": {"notes": ["VASP then ran HSE06 on five of the defect's structures and on the perfect cell, with the atoms held. Those are the states that were stable in r²SCAN or might become so, and the hybrid hasn't tested any other charge. The valence-band top is the perfect cell's highest level, moved by r²SCAN's step from its k-point to the true top, and the gap of 1.7 eV is HSE06's by our DFT code.", "As the Fermi level rises through the gap, the defect's charge goes from +2 to 0, then −1, then −2. (+2/0) lies 0.71 eV above the valence-band top and 0.97 eV below the conduction-band bottom. It takes more than one electron at once, but there the charge +1 lies 0.05 eV higher, so near that a negative U isn't shown. (0/−1) lies 1.24 eV above the valence-band top and 0.43 eV below the conduction-band bottom. (−1/−2) lies 1.25 eV above the valence-band top and 0.43 eV below the conduction-band bottom.", "Counting from the valence-band top, the study from r²SCAN's energies, in the same gap, has (+2/0) at 0.66 eV; (0/−1) at 1.13 eV; (−1/−2) at 1.28 eV.", "At a charge of +2, it has 4 P at 2.18 to 2.26 Å, where In had 4 P at 2.57 to 2.62 Å. At a charge of 0, it has 3 P at 2.25 to 2.29 Å, where In had 4 P at 2.57 to 2.62 Å (of which 1 P is now 3.18 Å away), and lies 0.4 Å off the site. At a charge of −1, with one unpaired electron and 55% of the atoms' spin on two P, it has 2 P at 2.20 to 2.26 Å, where In had 4 P at 2.57 to 2.62 Å (of which 2 P are now 3.19 Å away), and lies 0.7 Å off the site. At a charge of −2, it has 2 P at 2.22 to 2.28 Å, where In had 4 P at 2.57 to 2.62 Å (of which 2 P are now 3.34 to 3.41 Å away), and lies 0.8 Å off the site.", "The charge −1 is stable by only 0.01 eV, which is within this method's error, so it may not be stable at all."], "on_the_method": {"known_error": "This sort of defect wasn't checked systematically, but donors' levels deeper than 0.1 eV were 0.3 eV from measured ones on average, and anion vacancies' 0.5 eV."}}, "run_times": {"this_property": ["Our DFT code, r²SCAN single point (28 atoms, 20 k-points): 23 s on 4 vCPUs (Intel Xeon 6975P-C).", "Our DFT code, HSE06 single point with band energies (28 atoms, 12 k-points, bands at 1 k-point): 2.0 min on 32 vCPUs (Intel Xeon).", "Our DFT code, r²SCAN single point with band energies (28 atoms, 32 k-points, bands at 4 k-points): 13 s on 16 vCPUs (Intel Xeon).", "Our DFT code, r²SCAN DFPT Γ-point phonons, permittivity and Born charges with their ground state (28 atoms, 40 k-points, 176-point k-mesh for the density and further k-points of its own for the field's response): 7.5 min on 16 vCPUs (AMD EPYC).", "pydefect, finite-size charge corrections, 24 runs: 2 to 4 s each on 4 vCPUs (AMD EPYC), summing to 62 s.", "Its runs, timed or not, include those on the perfect crystal, and the semilocal search for the defect's structures."]}}